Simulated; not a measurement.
{"formula": "AuI3", "space_group": "P-1", "property": "band gap", "method": {"name": "HSE06, without phonons or spin–orbit coupling, but for the values that name the coupling", "program": "dft", "known_error": ""}, "notes": ["The change that spin–orbit coupling makes to the gap is from HSE06 made self-consistent with it.", "Coordinates of k are in the reciprocal axes of the conventional cell.", "The remaining notes are on the crystal's structure and ground state.", "Another structure of this formula may hold other molecules, as an isomer does, and then isn't a form of the same compound."], "structure": {"cell": {"a": 6.818, "b": 6.986, "c": 7.061, "alpha": 69.49, "beta": 79.16, "gamma": 73.05}, "sites": [["Au", "2i", 0.0092, 0.1636, 0.1722], ["I", "2i", 0.2368, 0.5138, 0.7247], ["I", "2i", 0.2508, 0.8275, 0.0764], ["I", "2i", 0.2832, 0.1475, 0.4008]], "relaxed_in": "r²SCAN+rVV10", "starting_structure": "a calculated one from the Open Quantum Materials Database"}, "values": {"band_gap_eV": 0.7, "gap_type": "indirect", "valence_top_at": "zone-boundary point k = (0.5, 0, 0)", "conduction_bottom_at": "zone-boundary point k = (0.5, 0.5, 0)", "least_direct_gap_eV": 1.03, "least_direct_gap_at": "zone-boundary point k = (0.5, 0, 0)", "band_gap_with_spin_orbit_eV": 0.68, "least_direct_gap_with_spin_orbit_eV": 1.0}, "ground_state": {"method": "r²SCAN+rVV10", "program": "dft", "energy_above_hull_meV_per_atom": 7, "band_gap_eV": 0.35, "band_gap_with_spin_orbit_eV": 0.32, "magnetic_order": "none"}, "notes_on_the_results": {"notes": ["The coupling changes the ground state's gap by at most a third, and on average narrows its direct gaps by under a third of the least one, so the bands are taken not to be inverted by it.", "The remaining notes are on the crystal's structure and ground state.", "The crystal lies 7 meV per atom above another structure of this formula, one built by analogy with a form of AuBr₃, in space group P2_1/c."]}, "run_times": {"this_property": ["HSE06 single point with band energies, 2 runs (8 atoms, 60 k-points): 22 s (bands at 1 k-point) and 34 s (bands at 13 k-points) on 32 vCPUs (Intel Xeon).", "HSE06 single point with band energies, 2 runs (8 atoms, bands at 13 k-points): 11 s (12 k-points) and 27 s (36 k-points) on 16 vCPUs (AMD EPYC).", "HSE06+SOC single point with band energies (8 atoms, 36 k-points, bands at 3 k-points): 2.1 min on 32 vCPUs (Intel Xeon).", "Together these used 1.8 vCPU-hours."]}}